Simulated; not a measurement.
{"material": "Zr(0001) on Sr-ended SrZrO₃(010) (orthorhombic perovskite structure)", "family": "metal films on oxides and halides", "design": {"metal": "Zr(0001)", "substrate": "SrZrO3(010):Sr"}, "interface": "Zr(0001) on Sr-ended SrZrO₃(010) (orthorhombic perovskite structure)", "metal_structure": "hcp", "model": "A clean film on a clean face, at 0 K. It is strained to a common cell with at least six of its atoms to a layer, and never to a smaller one or a multiple of that, even where the two lattices match, so it usually meets the face at many different sites. The work of adhesion is the work to part them, or twice the metal's surface energy if that is less. The contact angle follows from it by the Young–Dupré equation.", "method": "r²SCAN+rVV10 with PAW at 450 eV, in the DFT code. The learned potential PET-MAD searched for the face's reconstruction and the film's placing, and DFT relaxed the lowest that it found, with the ceramic's lower half held and the film's outer layers rigid. There is no dipole correction. Each material's crystal and surface energy, and an insulator's band edges, were calculated once beforehand, and aren't among this design's timed runs.", "check_against_measurements": {"summary": "The work of adhesion was compared with published wetting, mostly read at second hand (Harding 1970, Ogino 1973, Li 1992, Gladkikh 2015, and others). Nearly all is of liquid drops, whose works were divided by 0.78, the median ratio of the liquids' measured tensions to the calculated surface energies. On 46 pairs, changes were 0.73 J/m² off, against 0.84 for predicting none, but changes of substrate alone were no better than predicting none, and Fe, Co and Ni on silica came out about 1 J/m² too low. So the least change is supported only for a change of metal. A single contact angle, fitted to all pairs, does better, at 0.60. Pairs that reacted in the laboratory were left out, though some are allowed here, such as Ti on MgO. The angle was not scored, and the height and the barrier are unchecked. Three pairs that were found later, on Y₂O₃ and BaTiO₃, were missed by 0.4 to 0.6 J/m², and leave those figures nearly as they are. Only 16 of the listed crystals were compared, so the rest are unchecked, as are films of Sb, Bi and compounds.", "properties": {"work of adhesion": {"bar": "missed, with an error in a change of 0.73 J/m² where at most 0.45 was allowed, and 73% of signs right where 80% were needed", "least_change_taken_as_resolved": "0.8 J/m²"}}, "failed": {"a work of adhesion's change between two substrates": "an error in a change of 0.68 J/m², against a bar of 0.45 and 0.60 for predicting no change"}}, "warnings": ["This face's ending names its highest atoms, or an ionic crystal's highest cation, which needn't make up its whole outer plane.", "A barrier below about 1 eV may be no barrier at all, since r²SCAN's Fermi level stops near its own conduction edge, which lies up to 0.8 eV below HSE06's."], "caution": "Some of these results are doubtful; see the notes after them.", "work_of_adhesion_J_per_m2": 1.57, "work_to_part_J_per_m2": 1.57, "work_to_part_before_sides_relax_J_per_m2": 2.53, "work_to_part_by_PET_MAD_J_per_m2": 1.32, "given_back_as_sides_relax_J_per_m2": {"film": 0.77, "ceramic": 0.2}, "contact_angle_degrees": 101, "metal_surface_energy_J_per_m2": 1.95, "ceramic_surface_energy_mean_of_both_faces_J_per_m2": 1.45, "first_layer_above_highest_ceramic_atom_angstrom": 2.53, "first_layer_to_nearest_ceramic_atom": {"Zr–Sr": {"least_angstrom": 3.24, "mean_angstrom": 3.39, "film_atoms": 15, "film_atoms_near_the_least": 15, "near_means_within_angstrom": 0.35}, "Zr–O": {"least_angstrom": 2.09, "mean_angstrom": 3.05, "film_atoms": 15, "film_atoms_near_the_least": 8, "near_means_within_angstrom": 0.35}, "Zr–Zr": {"least_angstrom": 4.18, "mean_angstrom": 4.91, "film_atoms": 15, "film_atoms_near_the_least": 8, "near_means_within_angstrom": 0.35}}, "in_the_top_angstrom_of_a_cell_of_the_bare_face": "2 O and 2 Sr", "area_angstrom2": 134.6, "film_principal_strains": [0.0152, -0.024], "angle_as_laid_between_film_shortest_in_plane_bond_and_face_shortest_repeat_degrees": 13.9, "k_mesh": [2, 2, 1], "electron_barrier_with_HSE06_edges_eV": 0.71, "ceramic_HSE06_gap_on_its_mesh_eV": 5.34, "barrier_range_over_the_middle_atoms_eV": 0.58, "barrier_definition": "The bulk's HSE06 conduction edge, lined up on the electrostatic potential at the slab's middle atoms, less the slab's r²SCAN+rVV10 Fermi level. The range is the span of those atoms' line-ups. That span is between single sites of a thin, relaxed slab, and isn't the mean's error. In 173 test designs the innermost atoms alone moved the mean by at most about 0.25 eV.", "bulk_HSE06_and_r2SCAN_edges_seconds_on_16_CPUs": 61, "crystals": ["SrZrO₃ is indexed in Pnma, with a = 5.824 Å, b = 8.187 Å, c = 5.776 Å, as DFT relaxed it. It started from the Crystallography Open Database's entry 1528398, which PET-MAD relaxed first."], "structure_relaxed_by_PET_MAD": {"cell_angstrom": [[11.552, 0.0, 0.0], [0.0, 11.649, 0.0], [0.0, 0.0, 28.0]], "elements": ["Sr", "Sr", "Sr", "Sr", "Sr", "Sr", "Sr", "Sr", "O", "O", "O", "O", "O", "O", "O", "O", "O", "O", "O", "O", "O", "O", "O", "O", "Zr", "Zr", "Zr", "Zr", "Zr", "Zr", "Zr", "Zr", "O", "O", "O", "O", "O", "O", "O", "O", "Sr", "Sr", "Sr", "Sr", "Sr", "Sr", "Sr", "Sr", "O", "O", "O", "O", "O", "O", "O", "O", "O", "O", "O", "O", "O", "O", "O", "O", "Zr", "Zr", "Zr", "Zr", "Zr", "Zr", "Zr", "Zr", "O", "O", "O", "O", "O", "O", "O", "O", "Zr", "Zr", "Zr", "Zr", "Zr", "Zr", "Zr", "Zr", "Zr", "Zr", "Zr", "Zr", "Zr", "Zr", "Zr", "Zr", "Zr", "Zr", "Zr", "Zr", "Zr", "Zr", "Zr", "Zr", "Zr", "Zr", "Zr", "Zr", "Zr", "Zr", "Zr", "Zr", "Zr", "Zr", "Zr", "Zr", "Zr", "Zr", "Zr", "Zr", "Zr", "Zr", "Zr", "Zr", "Zr", "Zr", "Zr", "Zr", "Zr", "Zr", "Zr", "Zr", "Zr", "Zr", "Zr", "Zr", "Zr", "Zr", "Zr", "Zr"], "positions_angstrom": [[2.81, 11.524, 11.673], [2.926, 5.763, 11.684], [8.591, 11.453, 11.706], [8.708, 5.652, 11.695], [11.54, 8.723, 11.706], [11.662, 2.786, 11.744], [5.702, 8.63, 11.714], [5.858, 2.74, 11.68], [3.074, 8.827, 11.95], [3.316, 3.045, 11.895], [8.97, 8.682, 11.943], [9.08, 2.848, 11.89], [5.504, 5.934, 11.914], [5.35, 0.055, 11.897], [11.293, 6.078, 11.928], [11.174, -0.032, 11.955], [1.619, 7.141, 10.046], [1.569, 1.346, 10.132], [7.423, 7.084, 10.058], [7.378, 1.284, 10.094], [1.272, 10.059, 10.065], [1.315, 4.256, 10.127], [7.039, 10.016, 10.118], [7.088, 4.206, 10.109], [2.865, 8.752, 9.81], [2.902, 2.943, 9.824], [8.642, 8.716, 9.814], [8.685, 2.896, 9.823], [-0.022, 11.667, 9.819], [0.023, 5.86, 9.827], [5.763, 11.649, 9.813], [5.807, 5.826, 9.822], [4.143, 10.374, 9.546], [4.173, 4.564, 9.534], [9.914, 10.367, 9.599], [9.953, 4.555, 9.61], [4.516, 7.476, 9.618], [4.503, 1.638, 9.538], [10.304, 7.49, 9.54], [10.29, 1.629, 9.495], [2.927, 6.005, 7.75], [2.927, 0.181, 7.75], [8.703, 6.005, 7.75], [8.703, 0.181, 7.75], [5.737, 8.917, 7.75], [5.737, 3.093, 7.75], [11.513, 8.917, 7.75], [11.513, 3.093, 7.75], [2.453, 8.626, 7.75], [2.453, 2.802, 7.75], [8.229, 8.626, 7.75], [8.229, 2.802, 7.75], [0.435, 11.539, 7.75], [0.435, 5.714, 7.75], [6.211, 11.539, 7.75], [6.211, 5.714, 7.75], [4.432, 7.371, 6.087], [4.432, 1.547, 6.087], [10.208, 7.371, 6.087], [10.208, 1.547, 6.087], [4.231, 10.283, 6.086], [4.231, 4.459, 6.086], [10.007, 10.283, 6.086], [10.007, 4.459, 6.086], [0.062, 0.031, 5.811], [0.062, 5.855, 5.811], [5.838, 0.031, 5.811], [5.838, 5.855, 5.811], [2.826, 8.767, 5.811], [2.826, 2.943, 5.811], [8.602, 8.767, 5.811], [8.602, 2.943, 5.811], [1.296, 10.045, 5.501], [1.296, 4.221, 5.501], [7.072, 10.045, 5.501], [7.072, 4.221, 5.501], [1.592, 7.133, 5.5], [1.592, 1.309, 5.5], [7.368, 7.133, 5.5], [7.368, 1.309, 5.5], [8.794, 8.424, 14.0], [11.062, 11.706, 14.108], [9.134, 14.232, 13.994], [8.635, 5.397, 15.033], [14.5, 8.826, 14.072], [13.879, 11.89, 15.018], [12.064, 14.898, 15.087], [11.438, 6.166, 14.017], [17.422, 8.709, 15.125], [16.804, 11.655, 14.014], [14.942, 14.663, 14.0], [14.398, 5.864, 15.098], [8.017, 11.325, 15.041], [17.926, 14.486, 15.051], [17.218, 5.822, 13.996], [7.483, 6.502, 17.327], [9.946, 8.612, 17.174], [9.342, 11.802, 17.407], [8.457, 14.868, 17.267], [13.01, 7.858, 17.076], [12.354, 10.875, 17.334], [11.523, 13.91, 17.516], [10.751, 5.511, 17.208], [16.02, 7.187, 17.332], [15.383, 10.243, 17.17], [14.745, 13.488, 17.17], [13.678, 4.663, 17.494], [18.607, 9.555, 17.491], [17.67, 12.509, 17.283], [16.779, 15.877, 17.272], [8.206, 8.061, 19.931], [10.516, 10.391, 19.931], [9.746, 13.498, 19.931], [8.976, 4.955, 19.931], [13.597, 9.615, 19.931], [12.827, 12.721, 19.931], [12.056, 15.827, 19.931], [11.286, 7.285, 19.931], [16.677, 8.838, 19.931], [15.907, 11.944, 19.931], [15.137, 15.051, 19.931], [14.367, 6.508, 19.931], [7.436, 11.168, 19.931], [18.218, 14.274, 19.931], [17.448, 5.732, 19.931], [7.692, 6.249, 22.5], [10.003, 8.579, 22.5], [9.233, 11.685, 22.5], [8.462, 14.792, 22.5], [13.083, 7.802, 22.5], [12.313, 10.909, 22.5], [11.543, 14.015, 22.5], [10.773, 5.473, 22.5], [16.164, 7.026, 22.5], [15.394, 10.132, 22.5], [14.624, 13.239, 22.5], [13.854, 4.696, 22.5], [18.474, 9.356, 22.5], [17.704, 12.462, 22.5], [16.934, 15.568, 22.5]]}, "structure_relaxed_by_DFT": {"cell_angstrom": [[11.552, 0.0, 0.0], [0.0, 11.649, 0.0], [0.0, 0.0, 28.0]], "elements": ["Sr", "Sr", "Sr", "Sr", "Sr", "Sr", "Sr", "Sr", "O", "O", "O", "O", "O", "O", "O", "O", "O", "O", "O", "O", "O", "O", "O", "O", "Zr", "Zr", "Zr", "Zr", "Zr", "Zr", "Zr", "Zr", "O", "O", "O", "O", "O", "O", "O", "O", "Sr", "Sr", "Sr", "Sr", "Sr", "Sr", "Sr", "Sr", "O", "O", "O", "O", "O", "O", "O", "O", "O", "O", "O", "O", "O", "O", "O", "O", "Zr", "Zr", "Zr", "Zr", "Zr", "Zr", "Zr", "Zr", "O", "O", "O", "O", "O", "O", "O", "O", "Zr", "Zr", "Zr", "Zr", "Zr", "Zr", "Zr", "Zr", "Zr", "Zr", "Zr", "Zr", "Zr", "Zr", "Zr", "Zr", "Zr", "Zr", "Zr", "Zr", "Zr", "Zr", "Zr", "Zr", "Zr", "Zr", "Zr", "Zr", "Zr", "Zr", "Zr", "Zr", "Zr", "Zr", "Zr", "Zr", "Zr", "Zr", "Zr", "Zr", "Zr", "Zr", "Zr", "Zr", "Zr", "Zr", "Zr", "Zr", "Zr", "Zr", "Zr", "Zr", "Zr", "Zr", "Zr", "Zr", "Zr", "Zr", "Zr", "Zr"], "positions_angstrom": [[2.84, 11.608, 11.618], [2.909, 5.763, 11.67], [8.604, 11.428, 11.701], [8.676, 5.579, 11.717], [11.625, 8.779, 11.743], [11.601, 2.845, 11.678], [5.741, 8.539, 11.741], [5.849, 2.668, 11.668], [3.12, 8.937, 11.916], [3.333, 3.073, 11.885], [9.054, 8.705, 11.92], [9.052, 2.794, 11.886], [5.482, 5.782, 11.889], [5.353, -0.053, 11.876], [11.222, 6.129, 11.892], [11.164, 0.057, 11.931], [1.596, 7.187, 10.07], [1.538, 1.395, 10.104], [7.432, 7.054, 10.086], [7.39, 1.238, 10.072], [1.293, 10.1, 10.05], [1.331, 4.298, 10.123], [7.026, 9.962, 10.101], [7.063, 4.154, 10.073], [2.886, 8.77, 9.814], [2.906, 2.958, 9.828], [8.661, 8.696, 9.828], [8.675, 2.87, 9.83], [-0.027, 11.68, 9.828], [0.007, 5.887, 9.831], [5.77, 11.603, 9.821], [5.803, 5.794, 9.831], [4.148, 10.372, 9.466], [4.17, 4.56, 9.47], [9.917, 10.369, 9.593], [9.964, 4.531, 9.639], [4.511, 7.461, 9.638], [4.488, 1.613, 9.574], [10.288, 7.478, 9.454], [10.284, 1.632, 9.454], [2.927, 6.005, 7.75], [2.927, 0.181, 7.75], [8.703, 6.005, 7.75], [8.703, 0.181, 7.75], [5.737, 8.917, 7.75], [5.737, 3.093, 7.75], [11.513, 8.917, 7.75], [11.513, 3.093, 7.75], [2.453, 8.626, 7.75], [2.453, 2.802, 7.75], [8.229, 8.626, 7.75], [8.229, 2.802, 7.75], [0.435, 11.539, 7.75], [0.435, 5.714, 7.75], [6.211, 11.539, 7.75], [6.211, 5.714, 7.75], [4.432, 7.371, 6.087], [4.432, 1.547, 6.087], [10.208, 7.371, 6.087], [10.208, 1.547, 6.087], [4.231, 10.283, 6.086], [4.231, 4.459, 6.086], [10.007, 10.283, 6.086], [10.007, 4.459, 6.086], [0.062, 0.031, 5.811], [0.062, 5.855, 5.811], [5.838, 0.031, 5.811], [5.838, 5.855, 5.811], [2.826, 8.767, 5.811], [2.826, 2.943, 5.811], [8.602, 8.767, 5.811], [8.602, 2.943, 5.811], [1.296, 10.045, 5.501], [1.296, 4.221, 5.501], [7.072, 10.045, 5.501], [7.072, 4.221, 5.501], [1.592, 7.133, 5.5], [1.592, 1.309, 5.5], [7.368, 7.133, 5.5], [7.368, 1.309, 5.5], [8.977, 8.394, 13.989], [11.076, 11.858, 14.09], [9.146, 14.164, 14.022], [8.545, 5.369, 14.944], [14.563, 8.995, 14.04], [13.888, 11.927, 14.927], [12.094, 15.07, 14.994], [11.32, 6.28, 13.982], [17.581, 8.395, 15.027], [16.758, 11.4, 14.004], [14.99, 14.775, 14.023], [14.256, 6.042, 15.011], [7.968, 11.204, 14.963], [17.907, 14.246, 14.938], [17.115, 5.543, 13.997], [7.364, 6.491, 17.294], [9.721, 8.653, 17.151], [9.058, 11.906, 17.332], [8.25, 14.942, 17.195], [12.811, 8.001, 16.96], [12.175, 10.982, 17.197], [11.298, 13.912, 17.254], [10.586, 5.619, 17.08], [15.908, 7.222, 17.286], [15.196, 10.212, 17.079], [14.48, 13.52, 17.123], [13.54, 4.764, 17.386], [18.379, 9.606, 17.379], [17.39, 12.507, 17.149], [16.623, 15.903, 17.064], [8.022, 8.119, 19.811], [10.333, 10.449, 19.811], [9.563, 13.555, 19.811], [8.792, 5.013, 19.811], [13.413, 9.672, 19.811], [12.643, 12.779, 19.811], [11.873, 15.885, 19.811], [11.103, 7.343, 19.811], [16.494, 8.896, 19.811], [15.724, 12.002, 19.811], [14.954, 15.108, 19.811], [14.183, 6.566, 19.811], [7.252, 11.226, 19.811], [18.034, 14.332, 19.811], [17.264, 5.79, 19.811], [7.509, 6.307, 22.38], [9.819, 8.637, 22.38], [9.049, 11.743, 22.38], [8.279, 14.85, 22.38], [12.9, 7.86, 22.38], [12.13, 10.967, 22.38], [11.36, 14.073, 22.38], [10.59, 5.531, 22.38], [15.98, 7.084, 22.38], [15.21, 10.19, 22.38], [14.44, 13.296, 22.38], [13.67, 4.754, 22.38], [18.291, 9.414, 22.38], [17.521, 12.52, 22.38], [16.751, 15.626, 22.38]]}, "notes_on_the_results": {"warnings": ["The first layer's atoms have moved sideways against one another by 0.8 Å in rms, so that layer has turned or rearranged under the rest of the film, and the results are for that structure. In PET-MAD this placing takes 1.32 J/m² to part, against a median of 1.30 for all 16."]}, "run_times": ["search of a film's placings with PET-MAD (140 atoms): 192 s on 16 vCPUs (Intel Xeon).", "r²SCAN+rVV10 relaxation of a slab, 6 runs (60 to 140 atoms): 63 to 1,036 s each on 16 vCPUs (AMD EPYC, Intel Xeon).", "r²SCAN+rVV10 levels of a slab (140 atoms): 75 s on 16 vCPUs (AMD EPYC)."]}